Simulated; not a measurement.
{"formula": "TaRhGe", "space_group": "Pnma", "property": "pair of antisites", "of": {"defect": "Rh and Ta on each other's sites", "charge": 0}, "method": {"name": "r²SCAN supercell, relaxed in a fixed cell", "program": "dft", "known_error": "It wasn't checked against measurement; in our tests larger cells changed it by up to 0.52 eV, and may change it by more where the two atoms aren't neighbours or leave their sites."}, "notes": ["Two nearby atoms of unlike elements, from among Ge, Rh and Ta, were exchanged in a supercell of 48 atoms that repeats every 9.8 Å, and all atoms were relaxed in the fixed cell.", "The values leave out spin–orbit coupling.", "The remaining notes are on the crystal's structure and ground state.", "A real form can lie above another if it is made at high pressure or temperature. DFT can also misrank two forms, as r²SCAN puts rutile above anatase, and hcp Co above bcc."], "values": {"energy_to_exchange_two_nearby_atoms_eV": 2.24}, "structure": {"cell": {"a": 6.432, "b": 3.827, "c": 7.426}, "sites": [["Ta", "4c", 0.0279, 0.25, 0.1777], ["Rh", "4c", 0.1436, 0.25, 0.5632], ["Ge", "4c", 0.26, 0.25, 0.8759]], "relaxed_in": "r²SCAN", "starting_structure": "a calculated one from the Materials Project"}, "ground_state": {"method": "r²SCAN", "program": "dft", "energy_above_hull_meV_per_atom": 27, "magnetic_order": "none"}, "notes_on_the_results": {"notes": ["The cheapest pair is Rh–Ta (2.96 Å), whose exchange takes 2.24 eV.", "The mean distance to the atoms that were nearest to each site goes from 2.46 to 2.59 Å with Ta on Rh's site (4 Ge) and from 2.84 to 2.80 Å with Rh on Ta's site (1 Ta, 4 Rh and 5 Ge, which end at 2.56 to 2.93 Å).", "A learned potential (PET-OMat) gave DFT its first guesses, and found no other low minimum by pushing the atoms around this pair, leaving aside any in which it goes back. Also relaxed: Rh–Ta (2.93 Å), 0.55 eV higher; Ge–Rh (2.44 Å), 0.65 eV higher; Rh–Ta (3.05 Å), 0.68 eV higher; Rh–Ta (2.98 Å), 0.73 eV higher. That comparison is only on the relaxation's coarser k-points. Further pairs were relaxed only with that potential, which puts Ge–Rh (2.51 Å), Ge–Ta (2.69 Å) and Ge–Ta (2.77 Å) higher, though it can misrank them.", "The remaining notes are on the crystal's structure and ground state.", "The crystal lies 27 meV per atom above another structure of this formula, one built by analogy with a form of TaRhSn, in space group F-43m."]}, "run_times": {"this_property": ["The learned potential PET-OMat, relaxations of a supercell with an antisite pair (48 atoms, 8 defect positions): 28 s on 16 vCPUs (AMD EPYC).", "r²SCAN relaxation in a fixed cell, 6 runs (48 atoms, 3×3×3 k-mesh): from 45 s (6 steps) to 1.9 min (7 steps) on 16 vCPUs, summing to 7.1 min.", "r²SCAN single point, 12 runs: from 11 s (12 atoms, 864 k-points) to 2.9 min (48 atoms, 3×3×3 k-mesh, spin-polarised) on 16 vCPUs, summing to 20 min.", "r²SCAN single point (12 atoms, 108 k-points): 12 s on 4 vCPUs (Intel Xeon).", "Together these used 7.4 vCPU-hours.", "Its runs, timed or not, include those on the perfect crystal."]}}